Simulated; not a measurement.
{"formula": "SrCuF4", "space_group": "I4/mcm", "property": "electronic permittivity and Born charges", "method": {"name": "HSE06 perturbation theory, with the ions held, on the structure from r²SCAN, in its magnetic order", "program": "dft", "known_error": "In our tests of HSE06 on 15 magnetic insulators, beside four in which it gave no value or didn't finish, the electronic permittivity was typically 6% from the measured one, and no crystal's mean error was much over 10%, except in two compounds of Eu, whose values were 20 and 51% too high."}, "notes": ["The indices and the reflectance, at normal incidence, hold well below the gap and above the vibrations, and the polarisability is by Clausius and Mossotti's relation. A single permittivity is a mean over directions, and the single index and the reflectance follow from the mean electronic permittivity. The principal indices are listed lowest first, and the birefringence is their spread.", "Tensors have x along a and y in the plane of a and b, and a Born tensor is that of the atom at its site's listed position, with a row for each direction of the field.", "The structure's stability wasn't tested in HSE06.", "The remaining notes are on the crystal's structure and ground state.", "r²SCAN can choose the wrong magnetic order, or give one to a crystal that really has none."], "caution": "The crystal's structure or ground state is in some doubt; see the notes after the results.", "structure": {"cell": {"a": 5.66, "c": 10.592}, "sites": [["Sr", "4a", 0, 0, 0.25], ["Cu", "4d", 0, 0.5, 0], ["F", "16l", 0.1697, 0.6697, 0.124]], "relaxed_in": "r²SCAN", "starting_structure": "a measured one from the Crystallography Open Database"}, "values": {"electronic_permittivity": 2.23, "refractive_index": 1.49, "principal_refractive_indices": [1.485, 1.485, 1.506], "birefringence": 0.021, "reflectance_below_the_gap": 0.039, "electronic_polarisability_Å3_per_formula_unit": 5.88, "electronic_permittivity_tensor": [[2.21, 0, 0], [0, 2.21, 0], [0, 0, 2.27]], "born_charges_e": [{"site": "Sr", "mean": 2.48, "tensor": [[2.51, 0, 0], [0, 2.51, 0], [0, 0, 2.4]]}, {"site": "Cu", "mean": 1.97, "tensor": [[1.81, 0.46, 0], [0.46, 1.81, 0], [0, 0, 2.28]]}, {"site": "F", "mean": -1.11, "tensor": [[-1.08, -0.03, -0.25], [-0.03, -1.08, -0.25], [-0.26, -0.26, -1.17]]}]}, "ground_state": {"method": "r²SCAN", "program": "dft", "energy_above_hull_meV_per_atom": 0, "magnetic_order": "antiferromagnetic"}, "notes_on_the_results": {"notes": ["The remaining notes are on the crystal's structure and ground state.", "Learned potentials relaxed some other structures of this formula and put them higher, and DFT didn't calculate them, so one may still be lower.", "Without a U, the gap in r²SCAN of a compound with moments on an open d shell can be several times too narrow."]}, "run_times": {"this_property": ["HSE06 single point (24 atoms, 16 k-points, spin-polarised): 90 s on 16 vCPUs (AMD EPYC).", "HSE06 DFPT permittivity and Born charges with their ground state (24 atoms, 16 k-points, spin-polarised): 13 min on 16 vCPUs (AMD EPYC).", "Together these used 3.8 vCPU-hours."]}}